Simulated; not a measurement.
{"formula": "RbLiTlCl3", "space_group": "P2_1/m", "property": "Bader charges", "method": {"name": "r²SCAN+rVV10, with Bader's analysis of the density", "program": "our DFT code", "known_error": "In our tests on over 100 crystals, our DFT code's and VASP's mean charges of an element differed by 0.01 e in the median, and by about 0.3 e at most, in perchlorates, where our DFT code's match a calculation with all the electrons."}, "notes": ["Sites are numbered by element in the order of the structure's list, and are given only where an element's atoms differ by 0.05 e or more.", "A Bader charge is not an oxidation state: in a salt it's usually smaller, and in an alloy it also counts how the atoms share the space.", "Our own script averages the atoms' charges, and gives any maximum of the density on a bond between two like atoms of a non-metal or metalloid to those atoms.", "The values leave out spin–orbit coupling.", "The remaining notes are on the crystal's structure and ground state.", "Without spin–orbit coupling, the gap in r²SCAN+rVV10 of a halide of Tl or Pb is typically about 10% too narrow.", "With spin–orbit coupling a gap in r²SCAN+rVV10 is usually too narrow, so it needn't be nearer the real one than the gap without."], "values": {"mean_charges_e": {"Rb": 0.86, "Li": 0.9, "Tl": 0.72, "Cl": -0.82}, "charges_of_unlike_sites_e": {"Cl1": -0.89, "Cl2": -0.83, "Cl3": -0.75}, "mean_basin_volumes_Å3": {"Rb": 27.4, "Li": 3.6, "Tl": 32.9, "Cl": 35.1}}, "structure": {"cell": {"a": 9.321, "b": 4.16, "c": 9.667, "beta": 94.65}, "sites": [["Rb", "2e", 0.1877, 0.25, 0.147], ["Li", "2e", 0.591, 0.25, 0.0933], ["Tl", "2e", 0.1891, 0.25, 0.6226], ["Cl", "2e", 0.519, 0.25, 0.8496], ["Cl", "2e", 0.8377, 0.25, 0.1205], ["Cl", "2e", 0.8744, 0.25, 0.6127]], "relaxed_in": "r²SCAN+rVV10", "starting_structure": "a calculated one from the Alexandria database"}, "ground_state": {"method": "r²SCAN+rVV10", "program": "our DFT code", "energy_above_hull_meV_per_atom": 46, "magnetic_order": "none"}, "notes_on_the_results": {"notes": ["The basins leave out 9% of the cell, where the density is under 0.001 electrons per bohr³."]}, "run_times": {"this_property": ["Our DFT code, r²SCAN+rVV10 single point with Bader charges (12 atoms, 108 k-points): 12 s on 16 vCPUs (Intel Xeon)."]}}